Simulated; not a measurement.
{"formula": "Ba5Bi2O2", "space_group": "P4/mmm", "property": "orbital make-up of the electronic states", "method": {"name": "r²SCAN+rVV10, with Löwdin's projections of the states", "program": "our DFT code", "known_error": "In our tests on 61 crystals, our DFT code and VASP agreed within 0.05 eV on a centre and 1 point on a share nine times in ten, but another choice of orbitals often changes a share by 10 to 60% of itself, and typically moves a centre by 0.1 eV, or by 0.3 for an early metal's d and 0.7 for a metal's p."}, "notes": ["Our DFT code projects the states on free atoms' orbitals, made orthogonal by Löwdin's method, and our own script averages over energy, so counts and shares are approximate.", "A shell's centre is the mean energy of the middle 80% of its filled states, over all its element's atoms, and its marks are the means around their 10% and 90% points. Its count includes its share of the bonds, so a formally empty shell has one too.", "What a shell has below the lowest energy that is counted, as in the 2s bands of N, O and F, is left out, so its count can be short.", "Energies are from the valence-band top, and states are counted down to −12 eV, or −17 for Ba 5p and Bi 6s. A shell may have gaps between its marks, so its centre is a mean and needn't be a level. Weight in a distant band can pull a mark far out, and the centre too.", "The shares of the highest filled and the lowest empty state are means over any states that are degenerate with them. Those within 0.3 eV can differ, since a flatter band nearby can outweigh that state.", "The rest of the states lies in shells that aren't named, such as most elements' outer s, or in no orbital, as between the atoms. Most metals' empty p shells aren't projected on, so their neighbours' counts and shares take in part of that weight.", "The empty d shell of Ba is projected on for the shares, and not for the counts.", "The d shell of Ba is wide enough to take in part of the neighbours' states, so its weight in the filled states can be too high.", "These states are calculated without spin–orbit coupling, which would split Ba 5p and Bi 6p, and could mix or swap the make-up of the band edges.", "The remaining notes are on the crystal's structure and ground state.", "Without spin–orbit coupling, the gap in r²SCAN+rVV10 of a compound of Pb, Bi or Po can be far wider than the real one, as it is in PbTe and Bi₂Te₃.", "With spin–orbit coupling a gap in r²SCAN+rVV10 is usually too narrow, so it needn't be nearer the real one than the gap without."], "structure": {"cell": {"a": 5.361, "c": 10.604}, "sites": [["Ba", "1a", 0, 0, 0], ["Ba", "4i", 0, 0.5, 0.28], ["Bi", "1c", 0.5, 0.5, 0], ["Bi", "1d", 0.5, 0.5, 0.5], ["O", "2g", 0, 0, 0.2409]], "relaxed_in": "r²SCAN+rVV10", "starting_structure": "a calculated one from the Alexandria database"}, "values": {"filled_shells": {"Ba 5p": {"electrons_per_atom": 5.9, "centre_eV": -13.32, "lower_mark_eV": -13.9, "upper_mark_eV": -12.7}, "Bi 6s": {"electrons_per_atom": 1.8, "centre_eV": -9.54, "lower_mark_eV": -10.0, "upper_mark_eV": -9.5}, "Bi 6p": {"electrons_per_atom": 4.8, "centre_eV": -1.05, "lower_mark_eV": -1.7, "upper_mark_eV": -0.6}, "O 2p": {"electrons_per_atom": 5.3, "centre_eV": -2.59, "lower_mark_eV": -3.2, "upper_mark_eV": -1.9}}, "shares_within_0.3_eV_of_the_valence_band_top_percent": {"Bi 6p": 83, "Ba 5d": 12, "the rest": 4}, "shares_within_0.3_eV_of_the_conduction_band_bottom_percent": {"Ba 5d": 89, "Bi 6p": 5, "Bi 6s": 1, "the rest": 4}, "shares_of_the_highest_filled_state_percent": {"Bi 6p": 96, "the rest": 4}, "shares_of_the_lowest_empty_state_percent": {"Ba 5d": 95, "Bi 6s": 2, "the rest": 4}}, "ground_state": {"method": "r²SCAN+rVV10", "program": "our DFT code", "energy_above_hull_meV_per_atom": 42, "magnetic_order": "none"}, "notes_on_the_results": {"notes": ["The highest energy at which Ba 5p holds most of the states is −12.38 eV, and the next band begins 2.55 eV above that."]}, "run_times": {"this_property": ["Our DFT code, r²SCAN+rVV10 single point with density of states, 2 runs (9 atoms, 108 k-points, 726-point k-mesh for the density of states): 11 to 13 s each on 16 vCPUs (AMD EPYC).", "Of these, the runs added for the analysis of the shells (methods run: r²SCAN+rVV10) used 2.9 vCPU-minutes.", "Of these, the runs added for the analysis of the band edges (methods run: r²SCAN+rVV10) used 3.5 vCPU-minutes.", "A calculation may also rest on runs that weren't added for it."]}}